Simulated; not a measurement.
{"material": "amorphous SiO₂/largely crystalline HfO₂ with an oxide layer of Sm, at 3.6×10¹⁴ cations/cm²", "family": "thinner and thicker dipole layers between amorphous silica and largely crystalline hafnia", "design": {"dopant": "Sm", "codopant": null, "share": 50, "cations": 4}, "added_cations_1e14_per_cm2": {"Sm": 3.63}, "method": "Learned potentials made this structure. NEP89 quenched the two films, and PET-MAD relaxed them, and then, with every mass set to 25 u, melted the middle of the stack at 5000 K, held it at 3200 K for 4.5 ps, cooled it to 1400 K in 9 ps and then to 100 K, and relaxed it. r²SCAN in our DFT code at 500 eV (PAW, Γ point, dipole correction) then relaxed it for up to 12 steps, towards 0.12 eV/Å. Atoms tagged 0 stayed where the potentials put them, and those tagged 2 moved as one body. The undoped stacks' and crystalline oxides' values were calculated beforehand in our DFT code, with the same PAW files. A threshold shift is the vacuum step of a blank, which is the same stack with a layer of HfO₂, less this stack's. The learned potential is poor for open 4f shells, so it melted Y in place of Sm, and only the DFT relaxation tells the two apart. There Sm is trivalent, with its 4f electrons held in the core, so their levels are left out of the gap. The blank's layer has as many cations as this one. What HSE06 adds to the blank is taken from a blank with eight. No cell was tested for whether bonds still join the silica to the hafnia.", "check_against_measurements": "At this dose the method failed its check. With La, Al and Y, mean shifts from the blank were 0.165 V off, where predicting no shift gives 0.166, though the three came out in the measured order. From the stack with no layer, which wasn't the check's zero, they were 0.05 V off. The measured values were interpolated or scaled from other doses, and the other elements and quantities are unchecked at this one. No measured shift was compared for Sm.", "limits": "There is no silicon channel, gate metal or fixed charge, and the layer was put at the interface by hand. The potentials have no explicit long-range electrostatics. PET-MAD's energies favour large dipoles more than r²SCAN's do, so it probably exaggerates differences between layers. The slab's free faces can set its gap. The melt's height is fixed by an assumed volume for each oxide, which the added thickness mostly repeats.", "note": "This is one small glass. Its step scatters from glass to glass by 0.6 to 1.2 V, depending on the layer, so only the mean of many is a prediction. A state's shares are as our DFT code divides it among the atoms, and another division would give other shares.", "caution": "Some of these results are doubtful; see the notes after them.", "zero_of_the_shifts": "The blank only adds HfO₂ to HfO₂, which should shift nothing, yet its vacuum step lies 0.21 ± 0.05 V from that of the stack with no layer, for an unknown cause. So the zero of these shifts is unsure by about that much, and those from the blank were mostly more negative than the measured ones.", "threshold_shift_of_all_cells_V": {"mean": -0.344, "standard_error": 0.074, "cells": 128, "mean_from_the_stack_with_no_layer": -0.13}, "r2SCAN": {"vacuum_step_hafnia_less_silica_eV": 0.023, "slab_gap_eV": 3.94, "highest_filled_state_shares": {"O": 0.96, "Si": 0.0, "Hf": 0.04, "Sm": 0.0}, "lowest_empty_state_shares": {"O": 0.69, "Si": 0.24, "Hf": 0.01, "Sm": 0.07}, "threshold_shift_V": -1.889, "largest_force_left_eV_per_angstrom": 0.259, "dopants": {"Sm": {"effective_coordination_number": 5.4, "oxygen_bond_angstrom": 2.313, "share_of_its_oxygens_on_Si": 0.14, "share_of_its_oxygens_on_Hf": 0.79}}, "Si_O_Si_bridges": 47, "oxygens_on_one_Si": 2, "O_O_bonds": 0}, "structure_from_the_learned_potentials": {"cell_angstrom": [10.5, 10.5, 28.0], "elements": "O Si O O Si Si O O O O O Si O Si O Si O O Si O O O O Si Si O Si O Si O Si O O O Si Si O O Si O O O Si O Si O Si Si Si O O O Si Si O O O Si O O O O O O O Si O O O O O O O O O Hf Hf O O O O O O O O Hf O O O O O O O Hf O O O O O O Hf Hf O O O O Hf O Hf Hf O O O Hf Hf O O O O Hf O O O Hf O Hf O O O Hf Hf Hf O Hf O Hf O Hf Hf Hf Hf O O Hf O O O O Sm Sm Sm O O Sm", "tags": "1000001100100110001011011011110010101011100100010011000011100010000010102122111222221221122212122111122111111221111212211121222222222211112211111111111111", "positions_angstrom": [[8.412, 9.408, 9.606], [5.124, 1.172, 6.198], [5.323, 3.706, 8.536], [8.865, 1.651, 5.901], [7.66, 2.62, 6.42], [10.136, 1.412, 6.871], [7.715, 1.193, 12.317], [2.407, 10.385, 12.579], [8.237, 4.099, 6.167], [4.528, 6.225, 8.542], [0.363, 8.449, 12.245], [8.641, 9.618, 8.028], [7.549, 8.554, 5.176], [3.343, 1.225, 12.791], [3.41, 1.025, 10.127], [0.167, 6.698, 8.562], [8.772, 8.165, 7.326], [3.753, 8.69, 9.003], [2.881, 10.096, 9.404], [9.89, 0.076, 7.749], [9.548, 4.244, 10.223], [4.967, 0.909, 12.548], [0.75, 8.021, 7.766], [9.895, 7.331, 11.557], [1.043, 9.88, 11.818], [2.434, 0.303, 8.062], [7.337, 8.639, 10.541], [8.274, 7.797, 11.627], [2.706, 2.543, 10.382], [3.26, 3.952, 9.784], [5.025, 7.752, 8.586], [9.002, 6.321, 5.358], [6.14, 1.729, 10.26], [10.246, 2.674, 7.9], [9.227, 1.587, 11.83], [6.013, 2.256, 8.733], [10.373, 0.47, 12.136], [3.163, 4.462, 7.139], [10.135, 2.862, 9.533], [2.909, 2.575, 12.0], [6.407, 9.712, 11.309], [3.552, 1.296, 5.818], [1.809, 5.321, 6.836], [3.263, 1.528, 14.356], [9.44, 5.14, 6.386], [1.423, 5.681, 8.389], [2.34, 0.419, 6.452], [9.166, 4.516, 11.856], [8.935, 7.883, 5.717], [7.305, 10.165, 7.303], [1.594, 9.65, 10.294], [9.624, 3.038, 12.472], [4.047, 4.688, 8.531], [1.264, 8.144, 6.217], [5.156, 1.198, 7.836], [0.493, 4.634, 6.116], [6.27, 7.786, 9.662], [6.3, 0.809, 11.598], [9.196, 1.714, 10.204], [9.471, 5.82, 7.863], [0.996, 1.225, 6.046], [10.416, 8.448, 5.313], [7.75, 4.939, 12.464], [2.024, 6.709, 5.97], [6.22, 2.295, 5.708], [6.49, 9.203, 6.255], [7.465, 2.416, 8.024], [5.609, 8.139, 7.111], [10.271, 7.199, 10.006], [2.268, 9.375, 5.929], [1.143, 2.518, 10.034], [5.518, 10.246, 5.52], [4.451, 5.035, 22.774], [0.351, 5.019, 19.122], [6.935, 10.284, 21.006], [8.41, 3.284, 22.393], [9.708, 6.767, 18.671], [5.582, 8.474, 19.136], [0.379, 6.789, 17.048], [1.685, 3.281, 21.007], [4.453, 8.533, 22.77], [6.932, 3.285, 21.01], [9.658, 3.293, 20.806], [4.453, 1.534, 22.771], [3.009, 1.533, 19.098], [5.82, 5.035, 21.301], [4.41, 10.286, 20.814], [3.028, 4.962, 18.816], [8.314, 8.255, 18.403], [1.685, 6.781, 21.01], [2.011, 1.529, 22.821], [9.705, 1.536, 22.759], [5.693, 1.566, 15.576], [0.572, 5.032, 21.292], [0.341, 10.291, 17.174], [7.265, 8.535, 22.822], [2.01, 5.029, 22.822], [0.307, 1.549, 19.185], [2.998, 8.633, 18.81], [5.584, 1.548, 18.969], [1.556, 1.531, 17.633], [0.575, 8.53, 21.29], [4.407, 6.786, 20.815], [5.592, 5.08, 19.203], [8.352, 5.171, 18.732], [2.62, 4.991, 15.425], [6.798, 1.488, 17.255], [5.349, 3.651, 17.128], [6.728, 8.424, 17.09], [0.575, 1.53, 21.289], [7.266, 1.533, 22.82], [2.729, 8.611, 15.401], [5.411, 10.017, 17.173], [9.351, 10.171, 18.549], [4.152, 3.282, 18.721], [2.011, 8.532, 22.821], [2.894, 0.046, 17.052], [6.934, 6.784, 21.011], [1.688, 10.282, 21.004], [1.683, 4.974, 17.225], [5.366, 5.246, 14.546], [2.806, 6.793, 17.255], [9.704, 5.036, 22.766], [9.397, 3.277, 18.62], [9.705, 8.533, 22.762], [8.411, 6.782, 22.394], [4.405, 3.29, 20.816], [9.658, 6.785, 20.805], [7.263, 5.034, 22.824], [3.156, 3.28, 22.4], [8.411, 10.283, 22.391], [5.822, 1.534, 21.299], [9.661, 10.285, 20.805], [3.158, 10.28, 22.397], [0.29, 8.531, 19.136], [6.821, 5.054, 17.451], [2.857, 3.035, 17.068], [4.156, 6.806, 18.79], [3.157, 6.78, 22.4], [5.823, 8.535, 21.299], [4.161, 10.296, 18.737], [8.374, 1.469, 18.781], [0.328, 3.251, 17.176], [1.721, 8.609, 17.177], [10.078, 5.874, 12.244], [7.873, 3.278, 17.11], [7.674, 6.481, 16.202], [7.892, 10.249, 16.98], [4.256, 3.366, 15.23], [3.934, 6.771, 15.387], [4.395, 10.242, 15.268], [5.395, 6.722, 17.207], [5.839, 8.292, 15.049], [7.062, 6.349, 14.086]]}, "structure_after_r2SCAN": {"cell_angstrom": [10.5, 10.5, 28.0], "elements": "O Si O O Si Si O O O O O Si O Si O Si O O Si O O O O Si Si O Si O Si O Si O O O Si Si O O Si O O O Si O Si O Si Si Si O O O Si Si O O O Si O O O O O O O Si O O O O O O O O O Hf Hf O O O O O O O O Hf O O O O O O O Hf O O O O O O Hf Hf O O O O Hf O Hf Hf O O O Hf Hf O O O O Hf O O O Hf O Hf O O O Hf Hf Hf O Hf O Hf O Hf Hf Hf Hf O O Hf O O O O Sm Sm Sm O O Sm", "tags": "1000001100100110001011011011110010101011100100010011000011100010000010102122111222221221122212122111122111111221111212211121222222222211112211111111111111", "positions_angstrom": [[8.424, 9.398, 9.601], [5.124, 1.172, 6.198], [5.323, 3.706, 8.536], [8.865, 1.651, 5.901], [7.66, 2.62, 6.42], [10.136, 1.412, 6.871], [7.754, 1.206, 12.277], [2.42, 10.352, 12.572], [8.237, 4.099, 6.167], [4.528, 6.225, 8.542], [0.392, 8.433, 12.235], [8.641, 9.618, 8.028], [7.549, 8.554, 5.176], [3.397, 1.133, 12.874], [3.491, 0.986, 10.118], [0.167, 6.698, 8.562], [8.772, 8.165, 7.326], [3.753, 8.69, 9.003], [2.894, 10.097, 9.404], [9.89, 0.076, 7.749], [9.801, 4.253, 10.162], [5.032, 0.885, 12.518], [0.75, 8.021, 7.766], [9.92, 7.333, 11.55], [1.059, 9.875, 11.817], [2.434, 0.303, 8.062], [7.351, 8.619, 10.534], [8.314, 7.791, 11.592], [2.784, 2.489, 10.429], [3.284, 3.923, 9.804], [5.025, 7.752, 8.586], [9.002, 6.321, 5.358], [6.164, 1.732, 10.246], [10.246, 2.674, 7.9], [9.268, 1.594, 11.82], [6.013, 2.256, 8.733], [10.384, 0.453, 12.127], [3.163, 4.462, 7.139], [10.254, 2.813, 9.526], [2.967, 2.484, 12.053], [6.439, 9.712, 11.28], [3.552, 1.296, 5.818], [1.809, 5.321, 6.836], [3.51, 1.27, 14.444], [9.44, 5.14, 6.386], [1.423, 5.681, 8.389], [2.34, 0.419, 6.452], [9.229, 4.481, 11.715], [8.935, 7.883, 5.717], [7.305, 10.165, 7.303], [1.596, 9.662, 10.283], [9.696, 3.051, 12.424], [4.047, 4.688, 8.531], [1.264, 8.144, 6.217], [5.156, 1.198, 7.836], [0.493, 4.634, 6.116], [6.278, 7.782, 9.648], [6.351, 0.804, 11.565], [9.242, 1.734, 10.194], [9.471, 5.82, 7.863], [0.996, 1.225, 6.046], [10.416, 8.448, 5.313], [7.754, 4.853, 12.081], [2.024, 6.709, 5.97], [6.22, 2.295, 5.708], [6.49, 9.203, 6.255], [7.465, 2.416, 8.024], [5.609, 8.139, 7.111], [10.306, 7.171, 10.015], [2.268, 9.375, 5.929], [1.238, 2.386, 10.014], [5.518, 10.246, 5.52], [5.248, 4.675, 22.504], [1.091, 4.69, 18.835], [7.732, 9.924, 20.736], [9.207, 2.925, 22.123], [10.394, 6.42, 18.378], [6.373, 8.147, 18.909], [1.072, 6.426, 16.766], [2.482, 2.921, 20.737], [5.25, 8.173, 22.5], [7.729, 2.926, 20.74], [10.454, 2.933, 20.536], [5.25, 1.174, 22.501], [3.743, 1.163, 18.838], [6.617, 4.675, 21.03], [5.207, 9.926, 20.543], [3.782, 4.604, 18.577], [9.077, 8.03, 18.439], [2.482, 6.421, 20.739], [2.808, 1.169, 22.551], [10.502, 1.176, 22.489], [6.457, 1.157, 15.26], [1.369, 4.672, 21.022], [1.06, 9.954, 16.895], [8.062, 8.176, 22.552], [2.807, 4.669, 22.552], [1.063, 1.172, 18.894], [3.787, 8.256, 18.574], [6.341, 1.14, 18.739], [2.304, 1.174, 17.328], [1.372, 8.17, 21.02], [5.204, 6.427, 20.545], [6.362, 4.733, 18.884], [9.07, 4.825, 18.374], [3.328, 4.594, 15.156], [7.538, 1.188, 17.011], [6.154, 3.097, 16.976], [7.536, 8.124, 17.152], [1.372, 1.171, 21.019], [8.063, 1.174, 22.55], [3.316, 8.252, 15.147], [6.131, 9.622, 16.884], [10.138, 9.898, 18.339], [4.879, 2.89, 18.513], [2.808, 8.172, 22.551], [3.613, -0.351, 16.84], [7.731, 6.424, 20.741], [2.485, 9.922, 20.734], [2.407, 4.608, 16.989], [6.492, 4.824, 14.907], [3.492, 6.428, 17.018], [10.5, 4.677, 22.496], [10.127, 2.97, 18.327], [10.502, 8.173, 22.492], [9.208, 6.423, 22.124], [5.202, 2.93, 20.546], [10.455, 6.425, 20.535], [8.06, 4.674, 22.554], [3.953, 2.92, 22.13], [9.208, 9.923, 22.121], [6.619, 1.174, 21.029], [10.458, 9.925, 20.535], [3.954, 9.92, 22.127], [1.098, 8.162, 18.829], [7.48, 4.711, 17.091], [3.601, 2.719, 16.873], [4.869, 6.431, 18.535], [3.954, 6.42, 22.13], [6.62, 8.175, 21.029], [4.912, 9.94, 18.479], [9.105, 1.184, 18.514], [1.059, 2.9, 16.898], [2.405, 8.247, 17.002], [10.036, 5.884, 12.287], [8.633, 2.946, 16.779], [8.496, 6.438, 16.214], [8.634, 9.898, 16.807], [5.048, 2.971, 15.042], [4.6, 6.426, 15.089], [5.047, 9.85, 14.954], [6.095, 6.478, 16.961], [6.368, 7.899, 14.483], [7.827, 6.299, 14.009]]}, "notes_on_the_results": {"known_limit": "Where our DFT code holds a lanthanide's 4f shell in the core, it uses pslibrary's PAW files with an added f projector. That projector was set by agreement with VASP, so a repeat in VASP isn't wholly independent. "}, "run_times": ["melt and quench of 2 cells with the learned potential PET-MAD, 64 runs (154 atoms): 2,962 to 6,970 s each on 4 vCPUs (AMD EPYC).", "r²SCAN relaxation in our DFT code, 128 runs (154 atoms): 125 to 928 s each on 16 vCPUs (AMD EPYC, Intel Xeon).", "HSE06 single point in our DFT code, 4 runs (154 atoms): 391 to 704 s each on 16 vCPUs (AMD EPYC, Intel Xeon)."]}